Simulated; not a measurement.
{"formula": "YScCu2As4", "space_group": "P4mm", "property": "relaxed structure and formation energy", "method": {"name": "r²SCAN", "program": "dft", "known_error": "On compounds other than oxides and halides in our tests, it missed measured formation enthalpies by 0.06 eV per atom and volumes by 1.6% on average. Its competing phases and elements may have used any of our builds. Put on one zero, their energies agreed within 0.13 meV per atom in nine of ten, but about one magnetic run in fifty ended in another state."}, "notes": ["A learned potential took the relaxation's first steps, and DFT finished it. No distortion of lower symmetry was looked for, except any that an order of spins or orbitals brings, so the crystal may be unstable against one.", "The hull is built from a list of measured and predicted phases of these elements, in the same method. Most of those were relaxed by a learned potential and then loosely by DFT, which in a few left the potential's cell as it was.", "In our tests the cohesive energies of 22 transition metals missed by 0.4 eV per atom on average, and a compound carries its elements' errors in proportion.", "The states at the Fermi level are averaged over about 0.1 eV.", "A label such as As1 counts that element's sites, in the structure's order.", "Our list of phases has no other structure of this formula, so none was compared."], "values": {"formation_energy_eV_per_atom": -0.852, "energy_above_hull_meV_per_atom": 14, "cohesive_energy_eV_per_atom": 4.28, "band_gap_eV": 0.0, "states_at_fermi_level_per_eV_per_atom": 0.21, "unenhanced_sommerfeld_coefficient_mJ_per_K2_per_mol_of_atoms": 0.49, "density_g_per_cm3": 6.53, "volume_Å3_per_atom": 17.81, "magnetic_order": "none", "dimensions_of_bonding": 3, "is_polar": true, "nearest_neighbours_Å": {"Cu–As": 2.48, "As–As": 2.71, "Sc–As": 2.87, "Y–As": 2.92}, "neighbours": {"Y": "8 As (4 at 2.92 and 4 at 3.03 Å) and 4 Cu at 3.29 Å", "Sc": "8 As (4 at 2.87 and 4 at 2.90 Å) and 4 Cu at 3.16 Å", "Cu": "4 As (2 at 2.48 and 2 at 2.49 Å), 4 Cu at 2.71 Å, 2 Sc at 3.16 Å and 2 Y at 3.29 Å [CuAs₄ tetrahedron, angles 101 to 114°]", "As1": "4 Cu at 2.48 Å and 4 Sc at 2.87 Å", "As2": "4 Cu at 2.49 Å and 4 Y at 2.92 Å", "As3": "4 As at 2.71 Å, 2 Sc at 2.90 Å and 2 Y at 3.03 Å"}, "shortest_distances_of_other_pairs_Å": {"Y–Y": 3.83, "Sc–Sc": 3.83}, "lowest_mixture_of_other_formulas": [{"formula": "YCuAs2", "space_group": "P4/nmm", "share_of_atoms": 0.5, "formation_energy_eV_per_atom": -0.933, "structure_is_from": "the Materials Project"}, {"formula": "ScAs", "space_group": "Fm-3m", "share_of_atoms": 0.25, "formation_energy_eV_per_atom": -1.593, "structure_is_from": "the Materials Project"}, {"formula": "CuAs10", "space_group": "P-1", "share_of_atoms": 0.138, "formation_energy_eV_per_atom": -0.011, "structure_is_by_analogy": true}, {"formula": "Cu", "share_of_atoms": 0.113}], "energy_above_that_mixture_meV_per_atom": 14}, "structure": {"cell": {"a": 3.828, "c": 9.723}, "sites": [["Y", "1a", 0, 0, 0], ["Sc", "1b", 0.5, 0.5, 0.4658], ["Cu", "2c", 0.5, 0, 0.7248], ["As", "1a", 0, 0, 0.5629], ["As", "1b", 0.5, 0.5, 0.8882], ["As", "2c", 0.5, 0, 0.2419]], "relaxed_in": "r²SCAN", "before_relaxation": {"source": "a calculated one from the Open Quantum Materials Database", "space_group": "P4mm", "cell": {"a": 3.86, "c": 9.66}, "sites": [["Y", "1a", 0, 0, 0], ["Sc", "1b", 0.5, 0.5, 0.4687], ["Cu", "2c", 0.5, 0, 0.727], ["As", "1a", 0, 0, 0.5612], ["As", "1b", 0.5, 0.5, 0.8935], ["As", "2c", 0.5, 0, 0.243]]}}, "notes_on_the_results": {"notes": ["Through its 8 As, Y shares faces with 4 Y, edges with 4 Sc and 4 Cu, and corners with 4 Y and 8 Cu. Through its 8 As, Sc shares faces with 4 Sc, edges with 4 Y and 4 Cu, and corners with 4 Sc and 8 Cu. Through its 4 As, Cu shares edges with 2 Y, 2 Sc and 4 Cu, and corners with 4 Y, 4 Sc and 4 Cu (Cu–As–Cu 101°).", "The formation energy is relative to hcp Y (ferromagnetic in r²SCAN, unlike the real metal; the moments lower that metal by about 40 meV per Y atom), hcp Sc (ferromagnetic in r²SCAN, unlike the real metal; the moments lower that metal by about 40 meV per Sc atom), fcc Cu and black As (not its usual form).", "No lower state came from starting with parallel spins.", "Its electrons could fill whole bands, but these overlap the next by at least 0.85 eV."]}, "run_times": {"relaxation_and_ground_state": ["The learned potential PET-MAD, first guess at the structure, which DFT may not use (8 atoms): 9 s on 4 vCPUs (AMD EPYC).", "r²SCAN single point, 5 runs (8 atoms): from 12 s (256 k-points, light settings) to 20 s (256 k-points, spin-polarised, light settings) on 4 vCPUs (AMD EPYC), summing to 83 s.", "r²SCAN relaxation (8 atoms, 256 k-points, 5 steps): 25 s on 4 vCPUs (AMD EPYC).", "r²SCAN relaxation (8 atoms, 600 k-points, 4 steps): 12 s on 16 vCPUs (AMD EPYC).", "r²SCAN single point with band energies (8 atoms, 300 k-points, bands at 160 k-points): 38 s on 4 vCPUs (AMD EPYC).", "Together these used 14 vCPU-minutes."]}}